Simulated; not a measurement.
{"formula": "C30H30O6S2", "space_group": "C2", "property": "band gap", "method": {"name": "HSE06, without phonons or spin–orbit coupling, but for the values that name the coupling", "program": "dft", "known_error": "In our tests on crystals of molecules or rare-gas atoms, HSE06's gap was 2 to 4.6 eV narrower than our G₀W₀'s and 3.8 narrower than one measured band gap, though 0.3 above one edge of absorption."}, "notes": ["Coordinates of k are in the reciprocal axes of the conventional cell."], "structure": {"cell": {"a": 13.338, "b": 10.457, "c": 9.907, "beta": 113.39}, "sites": [["C", "4c", 0.0594, 0.0107, 0.0447], ["C", "4c", 0.0704, 0.742, 0.3758], ["C", "4c", 0.0828, 0.8524, 0.7838], ["C", "4c", 0.111, 0.1061, 0.1478], ["C", "4c", 0.1227, 0.9104, 0.0276], ["C", "4c", 0.1432, 0.4898, 0.1896], ["C", "4c", 0.1623, 0.3836, 0.4266], ["C", "4c", 0.1754, 0.5791, 0.1109], ["C", "4c", 0.171, 0.1374, 0.6659], ["C", "4c", 0.2018, 0.4741, 0.3412], ["C", "4c", 0.223, 0.1016, 0.2312], ["C", "4c", 0.2044, 0.0479, 0.5886], ["C", "4c", 0.2149, 0.5, 0.7833], ["C", "4c", 0.2336, 0.9043, 0.1162], ["C", "4c", 0.2324, 0.1539, 0.8151], ["H", "4c", 0.0332, 0.9391, 0.7429], ["H", "4c", 0.0615, 0.1839, 0.1603], ["H", "4c", 0.1048, 0.823, 0.4496], ["H", "4c", 0.0837, 0.4156, 0.4253], ["H", "4c", 0.0901, 0.6542, 0.4399], ["H", "4c", 0.0705, 0.4324, 0.1342], ["H", "4c", 0.1038, 0.738, 0.2914], ["H", "4c", 0.0983, 0.1951, 0.612], ["H", "4c", 0.1285, 0.5922, -0.0058], ["H", "4c", 0.1274, 0.4951, 0.7204], ["H", "4c", 0.1471, 0.2883, 0.378], ["H", "4c", 0.1681, 0.8702, 0.8024], ["H", "4c", 0.1582, 0.0371, 0.471], ["H", "4c", 0.22, 0.3762, 0.5407], ["H", "4c", 0.2631, 0.1781, 0.3073], ["O", "4c", 0.0459, 0.7514, 0.689], ["O", "4c", 0.072, 0.3035, 0.8163], ["O", "4c", 0.0775, 0.8176, 0.923], ["S", "4c", 0.1886, 0.2737, 0.9115]], "relaxed_in": "r²SCAN+rVV10", "starting_structure": "a measured one from the Crystallography Open Database"}, "values": {"band_gap_eV": 4.45, "gap_type": "indirect", "valence_top_at": "zone-boundary point k = (0, 0, 0.5)", "conduction_bottom_at": "zone-boundary point k = (1, 0, 0)", "least_direct_gap_eV": 4.5, "least_direct_gap_at": "zone-boundary point k = (0, 0, 0.5)", "band_gap_with_spin_orbit_eV": 4.45}, "ground_state": {"method": "r²SCAN+rVV10", "program": "dft", "energy_above_hull_meV_per_atom": 228, "band_gap_eV": 3.56, "magnetic_order": "none"}, "notes_on_the_results": {"notes": ["Spin–orbit coupling doesn't change the gap in r²SCAN on this structure, and so is taken not to change HSE06's.", "The remaining notes are on the crystal's structure and ground state.", "Its volume ends 9% smaller than in the measured structure from which it began. The calculation leaves out thermal and zero-point expansion."]}, "run_times": {"this_property": ["HSE06 single point with band energies (68 atoms, 9 k-points, bands at 6 k-points): 80 s on 16 vCPUs (Intel Xeon).", "r²SCAN single point, 2 runs (68 atoms): 16 s (18 k-points) and 35 s (60 k-points) on 16 vCPUs (Intel Xeon).", "r²SCAN single point with band energies, 2 runs (68 atoms, 18 k-points): 47 s (bands at 58 k-points) and 60 s (bands at 68 k-points) on 16 vCPUs.", "r²SCAN+SOC single point with band energies (68 atoms, 18 k-points, with a search for the band edges over many further k-points): 3.9 min on 16 vCPUs (Intel Xeon).", "Together these used 2.1 vCPU-hours.", "Of these, the runs added for a study of the band edges with spin–orbit coupling (methods run: r²SCAN, r²SCAN+SOC) used 1.8 vCPU-hours.", "A calculation may also rest on runs that weren't added for it."]}}